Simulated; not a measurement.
{"property": "adsorption energy", "adsorbate": "CoCp2", "adsorbate_name": "bis(cyclopentadienyl)cobalt", "adsorbate_formula": "C10H10Co", "surface": "amorphous SiO₂ with 4.1 OH per nm²", "series": ["Adsorption of compounds of Co on amorphous SiO₂ with 4.1 OH per nm², changing the ligands", "Adsorption of the compounds MCp2 on amorphous SiO₂ with 4.1 OH per nm², changing the central atom M", "Adsorption of CoCp2 on hydroxylated amorphous oxides, changing the oxide", "Adsorption of CoCp2 on hydroxylated SiO₂, changing its form and face", "Adsorption of CoCp2 on the metals, nitrides and oxides that meet in selective deposition, changing the surface", "Adsorption of CoCp2 on amorphous SiO₂, changing how the surface is ended"], "definition": "The energy of the slab with one adsorbate, less those of the relaxed clean slab and the free adsorbate, so that a negative one means binding. It has no zero-point, thermal or spin–orbit term.", "method": "Plane-wave PAW DFT, with a dipole correction and Gaussian smearing of 0.01 eV, extrapolated to none. r²SCAN+rVV10 relaxed the slabs at a cutoff of 570 eV with the Γ point. rev-vdW-DF2, RPBE-D3, HSE06-D3 and ωB97M-V are self-consistent single points on those structures, at 510 eV (570 for ωB97M-V). D3 is the dftd3 library's, with zero damping for RPBE and Becke–Johnson damping for HSE06. The free adsorbate is in a box, at Γ, relaxed from a conformer that the learned potential OrbMol chose. The DFT code's cutoffs are the middle of a smooth edge, and its single points have its search for lower electronic states. Its runs with the adsorbate are spin-polarised, with the total moment held.", "slab": "The slab was cut from a glass that the learned potential PET-MAD-S 1.6 quenched from the melt, and that r²SCAN+rVV10 relaxed to zero stress. Its lower part is held, and the cut bonds there are capped with H or OH. That potential chose which silanols to condense, and annealed the top, and r²SCAN+rVV10 then chose among several forms. Its cell has 60 O, 29 Si and 12 H, and one adsorbate on one side, which is 0.69 per nm².", "search": "The learned potential PET-MAD with D3 and another learned potential proposed poses from 240 starts and 48 further moves. DFT took a few steps in 14 trials, and went on to relax 3. The search was for the whole molecule, and didn't look for its reactions, whose products may lie much lower. A further search with PET-MAD, from 80 more starts, let the molecule's ligands slip on its metal, and DFT's trials include its best whole poses. Starts were put in contact, so a barrier may lie between the gas and a structure here.", "known_errors": "Against 14 measured energies of small molecules on hydroxylated silica, r²SCAN+rVV10 failed our check. It missed them by 0.51 eV on average (95% of their mean), mostly binding too strongly, and changes between like cases by 0.30 eV (326%). The other methods' errors in the energies were 83% in rev-vdW-DF2, 78% in RPBE-D3, 101% in HSE06-D3 and 93% in ωB97M-V. All but one of those cases set a powder against the best site of a small patch of glass, which has deep hollows and strained Si. They leave out additions across a Si–O bond, by a rule made after the first results. On quartz, the one crystal, r²SCAN+rVV10's error was 5%. None of those adsorbates had Co. In 76 adsorptions of molecules on silicon and, less often, its oxide and nitride, mostly weak ones, the mean differences from our values corrected to CCSD(T) were 8% (0.05 eV) for r²SCAN+rVV10, 10% for rev-vdW-DF2, 12% for ωB97M-V, 15% for RPBE-D3 and 17% for HSE06-D3. In 70 random cases, two searches that were at least as thorough as this one differed by over 0.05 eV in five (by up to 1.2 eV, or about 50%), and in a sixth only one of them found a minimum with the molecule whole. So a lower structure is missed in a few per cent or more. In 25 cases, 1.3 to 2 times the area moved the energy by 0.02 eV on average (1%), and 0.19 at most. In 27 cases on nine crystalline faces, a slab half as thick again moved it by 0.01 eV on average (1%) and 0.08 at most, but on rutile TiO₂(110) the thickness moved it by up to 0.3 eV (12%). ", "notes": ["This is one patch of 1.5 nm² of one glass, whose sites differ from each other and from other patches'. It has strained small rings, and hollows about 5 Å deep.", "The energies here count from a higher, metastable form."], "adsorption_energy_eV": {"r²SCAN+rVV10": -0.88, "rev-vdW-DF2": -0.8, "RPBE-D3": -0.88, "HSE06-D3": -0.97, "ωB97M-V": -0.92}, "agreement": "The 5 functionals agree on the sign. They span 0.17 eV, or 19% of r²SCAN+rVV10's value.", "log10_of_the_desorption_rate_per_s": {"about": "Only an estimate, which takes the binding energy for the barrier. Its prefactor of 1e16 per second is assumed, and could be off by two or three powers of ten. Each 0.1 eV of error in the energy is about another, and r²SCAN+rVV10 mostly binds too strongly, so the true rate is probably higher, and may lie outside the range. A reaction may come first.", "150 °C": {"r²SCAN+rVV10": 6, "range_over_the_functionals": [4, 6]}, "300 °C": {"r²SCAN+rVV10": 8, "range_over_the_functionals": [7, 9]}}, "in_r²SCAN+rVV10": {"geometry": {"about": "A bond here is a distance within 0.4 Å of the sum of two covalent radii, or 0.3 Å with H.", "binding": "No atom of it is within bonding distance of the surface, and it has no ordinary hydrogen bond.", "pair_that_comes_nearest_to_a_bond_ang": {"adsorbate C to surface H": 2.17}, "height_of_its_lowest_C_over_the_outermost_O_ang": -0.83, "its_most_changed_bonds_free_and_adsorbed_ang": {"Co–C": [[2.054, 2.123], [2.123, 2.062], [2.066, 2.125], [2.065, 2.12]], "C–C": [[1.405, 1.442], [1.442, 1.407], [1.405, 1.427], [1.436, 1.415]]}, "largest_move_in_the_slab_but_for_H_ang": {"O": 0.22}, "shortest_distance_to_its_periodic_images_ang": 6.93}, "parts_of_the_energy_eV": {"straining_the_slab": 0.13, "straining_the_adsorbate": 0.04, "joining_the_two_in_those_shapes": -1.05}, "rVV10's_term_within_the_whole_eV": -0.5, "bader_charges_e": {"net_on_the_adsorbate's_atoms": 0.07}, "dipole_of_the_free_adsorbate_debye": 0.04, "shift_of_the_vacuum_level_on_adsorption_eV": -0.11, "moments_muB": {"free_adsorbate": 1.0, "clean_slab": 0.0, "slab_with_the_adsorbate": 1.0, "of_which_on_the_adsorbate_by_hirshfeld": 0.98}, "other_relaxed_structures": [{"binding": "No atom of it is within bonding distance of the surface, and it has no ordinary hydrogen bond.", "energy_from_the_same_zero_eV": -0.81}], "structure": {"about": "In Å, from the slab's nearest atom, with z along the outward normal.", "cell_ang": [[12.048, 0.0, 0.0], [-0.184, 12.041, 0.0], [0.0, 0.0, 32.0]], "adsorbate": ["Co 2.87 2.62 0.98", "C 2.79 1.23 -0.53", "C 1.45 1.67 -0.27", "C 1.20 1.43 1.11", "C 2.33 0.72 1.66", "C 3.29 0.57 0.63", "H 3.31 1.32 -1.47", "H 0.79 2.15 -0.98", "H 0.29 1.66 1.65", "H 2.43 0.39 2.68", "H 4.27 0.13 0.73", "C 3.77 4.38 0.34", "C 2.69 4.73 1.18", "C 2.91 4.08 2.43", "C 4.20 3.46 2.41", "C 4.72 3.61 1.12", "H 3.90 4.66 -0.69", "H 1.84 5.34 0.92", "H 2.24 4.12 3.28", "H 4.64 2.89 3.21", "H 5.64 3.19 0.75"], "nearest_atoms_of_the_slab": ["H 0.00 0.00 0.00", "H 0.10 3.71 0.40", "H 7.76 2.32 0.17", "O 0.26 6.48 -0.46", "O 7.45 1.40 0.30", "O 2.08 5.84 -2.15", "O 2.07 0.57 -3.67", "O -0.74 4.06 0.07", "O 1.82 3.23 -3.23", "O 6.34 -0.62 -0.90", "O -1.21 0.47 -2.46", "O -0.77 -0.59 -0.05", "Si 1.29 7.14 -1.53", "O 8.54 3.71 -0.28", "O -0.20 4.78 -2.48", "Si -0.71 5.29 -1.00", "O 3.08 -1.74 -2.61", "Si 1.41 1.97 -4.21", "O 4.87 -2.71 -0.93", "Si 1.30 4.77 -3.11", "O 7.24 5.98 -0.48", "O 2.40 8.18 -1.00", "O -0.21 1.93 -4.30", "Si 2.12 -1.06 -3.73", "Si 7.51 0.48 -1.00", "Si 6.26 -2.12 -1.48", "O 4.24 5.68 -4.29", "Si -1.63 -0.69 -1.40"]}}, "orbital_levels_from_the_vacuum_eV": {"about": "A thin slab's edges differ from a thick crystal's, and may be those of either face. An empty level within 1.2 eV of the vacuum is left out.", "r²SCAN+rVV10": {"clean_slab_over_the_whole_zone": {"highest_filled": -8.15, "lowest_empty": -1.94}, "free_adsorbate": {"highest_filled": -3.04, "lowest_empty": -2.17}, "with_the_adsorbate_on_the_mesh": {"highest_filled": -3.52, "lowest_empty": -2.59, "shares_of_those_on_the_adsorbate": [0.97, 0.98]}}, "HSE06": {"clean_slab_over_the_whole_zone": {"highest_filled": -9.09, "lowest_empty": -1.75}, "free_adsorbate": {"highest_filled": -3.93, "lowest_empty": -1.5}, "with_the_adsorbate_on_the_mesh": {"highest_filled": -4.35, "lowest_empty": -1.88, "shares_of_those_on_the_adsorbate": [0.97, 0.97]}}}, "runs_below": "They are those on the slab with its adsorbate, and any that ran out of memory. The references' had like inputs, and are left out with their warnings. The first steps were stopped after six on purpose, which the DFT code can call a failure.", "run_times": ["relaxations with a learned potential, and not DFT (122 atoms): 52 s on one shared H100.", "search for poses with the learned potential PET-MAD-S 1.6.0 and D3, 2 runs (122 atoms): 1,616 to 2,201 s each on 16 vCPUs (AMD EPYC).", "r²SCAN+rVV10 first steps from several poses in the DFT code, 4 runs (122 atoms): 574 to 1,046 s each on 8 vCPUs (AMD EPYC).", "r²SCAN+rVV10 relaxation, 5 runs (122 atoms): 251 to 969 s each on 8 vCPUs (AMD EPYC).", "r²SCAN+rVV10 single point, 2 runs (122 atoms): 393 to 413 s each on 8 vCPUs (AMD EPYC, Intel Xeon).", "rev-vdW-DF2 and RPBE single points (122 atoms): 193 s on 8 vCPUs (AMD EPYC).", "HSE06 single point (122 atoms): 22 s on one H200.", "ωB97M-V single point (122 atoms): 58 s on one H200."]}